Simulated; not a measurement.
{"step": "AlBr2Cl* → AlBrCl* + Br*", "face": "Al₃Sc(111)", "about": "Part of a network of reactions for the thermal atomic layer deposition of Al3Sc on itself. The slab was cut from the crystal at rev-vdW-DF2's lattice (a = 4.094 Å), and is 7.3 Å thick, with its lowest 50% of atoms held and Al and Sc outermost. In rev-vdW-DF2 it had the lowest surface energy of 9 endings of 5 low-index faces that aren't polar, each in its smallest cell, at chemical potentials midway between those of the film's equilibria with its two neighbouring solids. In rev-vdW-DF2's tests of this slab with Cl, CO and an adatom, a finer k-mesh than the energies' moved an energy of adsorption by up to 0.03 eV (2.3%), a wider cell (where the site was the same) by 0.04 eV (2.8%), and more held layers by 0.11 eV (7.6%), where the percentages are of those energies' mean size.", "method": "Plane-wave PAW DFT in our DFT code. rev-vdW-DF2 made the structures and vibrations, from starts that learned potentials proposed, and r²SCAN+rVV10, optB88-vdW and RPBE are single points on those structures. optB88-vdW is close kin to rev-vdW-DF2, so their agreement shows little, and RPBE has no dispersion, so it binds large fragments too weakly. A star marks what is adsorbed. Each fragment is alone in its cell on a clean face, where a film that grows is crowded and rough. Energies are electronic, with no zero-point energy unless they say so. The slab is Al48Sc16, with its lowest 32 atoms held, in a cell of 1.16 nm² by 25 Å, with a dipole correction. Its k-mesh is 2×2 shifted for structures and 3×3 shifted for energies, which are extrapolated from a Gaussian smearing of 0.2 eV. Each energy had a search for lower electronic states. rev-vdW-DF2's also tested for a magnet, and the other methods have spin only where it found one. Wavenumbers are with the slab held still, so by the reduced mass the stretch of a bond to one of its atoms is too low, by up to about half where that atom is much the lighter. Reactants and products are each at their lowest found, and apart, from runs that aren't among those timed here. Free molecules and solids were relaxed in rev-vdW-DF2 too, in cells and meshes of their own, and each method has one cutoff for them and the slab. Atoms count as bonded within 1.22 times the sum of their covalent radii plus 0.1 Å, and hollows of different stacking aren't told apart.", "search": "The learned potential PET-MAD began 18 scans and 40 guesses with the bonds half made, and refined the lowest, which it also tried at 24 other places. Another learned potential climbed from 32 copies of the lowest tops. DFT tried 4 of the lowest paths, and a lower one may exist. Moves between sites and conformers are taken to be faster than the step. One calculator jumped between all these structures, which is the likely cause of any warning on its trajectory's energy.", "known_errors": ["Against 15 barriers of small molecules on Ru, Rh, Ir and NiAl, derived from measurements (three are those of functionals that match molecular beams, one of them RPBE), the mean absolute error was 0.41 eV (46% of the mean size) in rev-vdW-DF2, 0.50 (55%) in r²SCAN+rVV10, 0.35 (39%) in optB88-vdW and 0.16 (18%) in RPBE. On average rev-vdW-DF2 put the 7 from the gas 0.56 eV (77%) too low, the 5 splittings on the surface 0.29 eV (31%) too low and the 3 recombinations 0.28 eV (22%) too high. In rev-vdW-DF2, 29 differences between them of over 0.2 eV (0.87 on average) were 58% off, and 86% had the right sign. So rev-vdW-DF2 missed our pass mark (0.2 eV and 25%, with differences under 50% off and 85% right in sign). RPBE met it. Trends between faces are barely tested. No measured case had a halogen, a precursor or a large ligand, or was on Mo or a silicide.", "In all 26 whole reactions that were checked against tabulated enthalpies (of metal halides, carbonyls and RuO₄), all four methods put the way from the gaseous precursor to the film too far uphill, by a mean 1.6 to 1.9 eV a molecule (47% to 57% of the mean size). Their spread doesn't show this error, and how it's shared among the steps is unknown.", "A random 162 steps were searched again on PET-MAD alone, about three times as hard and from another seed. In rev-vdW-DF2 its top was over 0.1 eV lower (about 14% of a typical barrier) in 24, and that much higher in 11. Only 10 of the lower ones were converged saddles that lead to the products, and those were at most 0.5 eV lower.", "As a test of the program alone, VASP made r²SCAN+rVV10 single points on the same structures for 1099 steps of smaller fragments without spin. Its barriers differed from our DFT code's by a mean 0.004 eV (0.6% of their mean size), and by at most 0.03."], "outcome": "The top is a saddle that was converged on DFT's forces, with a negative curvature along its mode. DFT relaxations from its two sides gave the structures before and after it. Those could stop at 0.05 eV/Å, so either may be a shelf and no true minimum.", "top_above_the_reactants_eV": {"rev-vdW-DF2": 0.12, "r²SCAN+rVV10": 0.14, "optB88-vdW": 0.12, "RPBE": 0.15, "range": "0.03 eV, 23% of their mean size (0.02 eV without RPBE)"}, "top_above_the_free_molecule_eV": {"rev-vdW-DF2": -1.88, "r²SCAN+rVV10": -1.9, "optB88-vdW": -1.91, "RPBE": -0.89, "range": "1.02 eV, 62% of their mean size (0.03 eV without RPBE)", "signs": "agree"}, "reaction_energy_eV": {"rev-vdW-DF2": -0.21, "r²SCAN+rVV10": -0.23, "optB88-vdW": -0.19, "RPBE": -0.23, "range": "0.04 eV, 19% of their mean size (0.04 eV without RPBE)", "signs": "agree"}, "rates": {"about": "By transition-state theory, at kT/h over the highest in free energy of the top and the two sides, with no tunnelling, diffusion or count of equivalent paths. Where two fragments meet, a constant is per site, and is to be multiplied by both coverages. The adsorbate's atoms vibrate harmonically on a rigid slab, with imaginary modes and those under 50 cm⁻¹ raised to that, which understates the entropy of what is loosely bound.", "°C": [200, 300, 400], "forward": {"rev-vdW-DF2_zero_point_change_to_the_top_eV": -0.01, "rev-vdW-DF2_prefactor_over_the_top_at_300_°C_per_s": "2.4e+12", "log10_rate_constant_per_s": {"rev-vdW-DF2": [11.2, 11.4, 11.6], "r²SCAN+rVV10": [10.9, 11.2, 11.4], "optB88-vdW": [11.1, 11.4, 11.5], "RPBE": [10.8, 11.1, 11.3], "range": [0.4, 0.3, 0.3], "range_without_RPBE": [0.3, 0.2, 0.2]}}, "backward": {"rev-vdW-DF2_zero_point_change_to_the_top_eV": -0.01, "rev-vdW-DF2_prefactor_over_the_top_at_300_°C_per_s": "2.1e+12", "log10_rate_constant_per_s": {"rev-vdW-DF2": [8.9, 9.5, 10.0], "r²SCAN+rVV10": [8.4, 9.1, 9.6], "optB88-vdW": [9.0, 9.6, 10.0], "RPBE": [8.3, 9.0, 9.5], "range": [0.7, 0.6, 0.5], "range_without_RPBE": [0.6, 0.5, 0.4]}}, "from_the_gas": {"about": "Of an ideal gas that is trapped at every collision, and then either leaves or takes this step, on 15 sites a nm².", "collisions_per_site_and_s_at_10_Pa": [5400.0, 4900.0, 4500.0], "log10_chance_per_collision": {"rev-vdW-DF2": [0.0, 0.0, 0.0], "r²SCAN+rVV10": [0.0, 0.0, 0.0], "optB88-vdW": [0.0, 0.0, 0.0], "RPBE": [0.0, 0.0, 0.0], "range": [0.0, 0.0, 0.0], "range_without_RPBE": [0.0, 0.0, 0.0]}}}, "in_rev-vdW-DF2": {"apart": {"AlBr2Cl*": "Al to 2 Al and 1 Sc; Br to 1 Al and 1 Sc; Br to 1 Sc", "AlBrCl*": "Al to 2 Al and 1 Sc; Br to 1 Sc", "Br*": "Br to 2 Al and 1 Sc"}, "along_the_path": {"before": {"eV_against_the_top_on_the_structures_mesh": -0.01, "parting_Al1–Br3_Å": 2.56, "bonded": "Al to 2 Al and 1 Sc; Br to 1 Sc (×2)"}, "top": {"eV_against_the_top_on_the_structures_mesh": 0.0, "parting_Al1–Br3_Å": 2.84, "bonded": "Al to 2 Al and 1 Sc; Br to 1 Sc (×2)"}, "after": {"eV_against_the_top_on_the_structures_mesh": -0.17, "parting_Al1–Br3_Å": 3.93, "bonded": "Al to 2 Al and 1 Sc; Br to 1 Sc; Br to 1 Al and 1 Sc"}}, "at_the_top": {"bonds_to_the_slab_Å": {"Al1–Al(s)": [2.63, 2.78], "Al1–Sc(s)": [3.04], "Br2–Sc(s)": [2.85], "Br3–Sc(s)": [2.76]}, "own_bonds_Å": {"Al1–Br2": 2.39, "Al1–Br3": 2.84, "Al1–Cl4": 2.12}, "bader_charge_e": -0.98, "bader_charges_e": {"Al1": 1.28, "Br2": -0.77, "Br3": -0.69, "Cl4": -0.81}, "work_function_eV": {"clean": 4.43, "with_it": 4.96}, "d_band_centre_of_the_bonded_atoms_when_clean_eV": 1.95, "largest_move_of_a_slab_atom_Å": 0.29, "wavenumbers_cm-1": "47i 37 38 52 59 71 86 98 136 175 300 502", "structure_Å": "Al1 0.00 0.00 2.06; Br2 1.90 1.24 2.82; Br3 -2.32 1.62 2.27; Cl4 -0.65 -1.35 3.56; Sc(s) 2.06 0.89 -0.01; Al(s) -0.77 0.85 -0.31; Al(s) 0.67 -1.70 -0.04; Sc(s) -3.65 0.91 -0.03"}}, "notes": ["No barrier was sought between the gas and its adsorbed state."], "run_times": ["a search for a fragment's poses with the learned potential PET-MAD (68 atoms): 495 s on 16 vCPUs (AMD EPYC).", "a search for a step's saddles with the learned potential PET-MAD (68 atoms): 840 s on 16 vCPUs (AMD EPYC).", "rev-vdW-DF2 search for a saddle and its ends in our DFT code, with the learned potential PET-MAD choosing the steps, 2 runs (68 atoms): 155 to 502 s each on 16 vCPUs (AMD EPYC).", "rev-vdW-DF2 relaxation of a slab in our DFT code (64 atoms): 17 s on 16 vCPUs (AMD EPYC).", "rev-vdW-DF2 single point on a slab in our DFT code, with a search for lower electronic states, 3 runs (64 to 68 atoms): 14 to 201 s each on 16 vCPUs (AMD EPYC).", "r²SCAN+rVV10 single point on a slab in our DFT code, with a search for lower electronic states, 2 runs (64 to 68 atoms): 59 to 72 s each on 16 vCPUs (AMD EPYC).", "optB88-vdW single point on a slab in our DFT code, with a search for lower electronic states, 2 runs (64 to 68 atoms): 23 s each on 16 vCPUs (AMD EPYC).", "RPBE single point on a slab in our DFT code, with a search for lower electronic states, 2 runs (64 to 68 atoms): 12 to 19 s each on 16 vCPUs (AMD EPYC).", "searches for saddles and their ends with a learned potential, and not DFT (68 atoms): 22 s on one shared H100.", "rev-vdW-DF2 force constants of an adsorbate by finite differences in our DFT code (68 atoms): 199 s on 16 vCPUs (AMD EPYC)."]}